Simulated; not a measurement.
{"formula": "AgBSe2", "space_group": "Pna2_1", "property": "elastic stiffness", "method": {"name": "r²SCAN, from the stresses under strains of about 1% with the atoms relaxed, at 0 K", "program": "dft", "known_error": "In our tests of r²SCAN on semiconductors and insulators without moments, the bulk modulus was typically 6% from the measured one (167 crystals), and the shear modulus 4%, mostly too high (57)."}, "notes": ["The constants are the independent ones, in Voigt's notation, with x along a and y in the plane of a and b.", "The first three moduli are a polycrystal's, as Hill's means of Reuss's and Voigt's bounds, and they give the sound speeds and the Debye temperature. The hydrostatic bulk modulus is a single crystal's, in the limit of zero pressure. The minimum conductivity is Cahill's estimate of what vibrations alone would carry in the same solid fully disordered, at high temperature, and isn't the crystal's.", "An elastically stable crystal can still have unstable vibrations.", "The remaining notes are on the crystal's structure and ground state.", "r²SCAN puts Cu's and Ag's filled d levels too high, so such a compound's gap is typically 0.6 to 1.1 eV too narrow, and can close."], "caution": "The crystal's structure or ground state is in some doubt; see the notes after the results.", "values": {"bulk_modulus_GPa": 78.6, "shear_modulus_GPa": 25.1, "young_modulus_GPa": 68.2, "poisson_ratio": 0.36, "elastically_stable": true, "elastic_constants_GPa": {"C11": 106, "C12": 65.0, "C13": 57.2, "C22": 122, "C23": 60.7, "C33": 116, "C44": 30.9, "C55": 23.3, "C66": 19.6}, "density_g_per_cm3": 5.94, "hydrostatic_bulk_modulus_GPa": 78.4, "bulk_modulus_bounds_GPa": [78.4, 78.8], "shear_modulus_bounds_GPa": [24.8, 25.5], "universal_anisotropy_index": 0.14, "bulk_over_shear_modulus": 3.13, "young_moduli_along_x_y_z_GPa": [63.8, 74.1, 77.6], "linear_compressibilities_along_x_y_z_per_TPa": [5.05, 3.35, 4.36], "longitudinal_sound_speed_km_per_s": 4.35, "transverse_sound_speed_km_per_s": 2.06, "mean_sound_speed_km_per_s": 2.32, "debye_temperature_K": 257, "minimum_lattice_thermal_conductivity_W_per_m_K": 0.65}, "structure": {"cell": {"a": 6.213, "b": 8.016, "c": 6.216}, "sites": [["Ag", "4a", 0.0788, 0.1184, 0], ["B", "4a", 0.0525, 0.6249, 0.006], ["Se", "4a", 0.0318, 0.5908, 0.6674], ["Se", "4a", 0.1209, 0.1633, 0.5877]], "relaxed_in": "r²SCAN", "starting_structure": "a calculated one from the Alexandria database"}, "ground_state": {"method": "r²SCAN", "program": "dft", "energy_above_hull_meV_per_atom": 71, "magnetic_order": "none"}, "notes_on_the_results": {"notes": ["The remaining notes are on the crystal's structure and ground state.", "Another structure of this formula, one built by analogy with a form of CuBSe₂, in space group I-42d, lies 17 meV per atom below the crystal."]}, "run_times": {"this_property": ["r²SCAN relaxation in a fixed cell for the elastic constants, 7 runs (16 atoms, 72 k-points): from 20 s (3 steps) to 2.0 min (5 steps) on 16 vCPUs (Intel Xeon), summing to 5.8 min."]}}